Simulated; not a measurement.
{"material": "RhO₂ on InGaAs₂(001)", "family": "metallic compounds on III–V and II–VI semiconductors", "design": {"semiconductor": "InGaAs2", "face": "(001)", "contact": "RhO2"}, "name": "RhO₂ on InGaAs₂(001)", "semiconductor": "InGaAs2", "semiconductor_face": "(001)", "contact": "RhO2", "contact_structure": "relaxed from COD 1538934", "contact_space_group": "P4_2/mnm", "spin": "none, so any magnetic order is left out", "terminating_element": null, "segregated_element": null, "method": "Periodic cells of alternating semiconductor and contact, each with two interfaces and its own orientation of the contact, which takes the strain. The learned potential PET-MAD chose each cell's endings and arrangement. Our DFT code then relaxed all but the semiconductor's middle in r²SCAN (PAW, 480 eV). A barrier joins r²SCAN's Fermi level to the bulk's HSE06 band edges through the electrostatic potential in that middle, with spin–orbit coupling in the valence edge. It and the interface energy are means of the cell's two interfaces. The interface energy is against the bulk semiconductor and the strained contact, whose strain energy is the learned potential's, at the chemical potentials given, and against the pure element for any added atoms. A relaxation has settled once its forces are under 0.12 eV/Å and the next step promises under 0.03 eV, or once they are under 0.35 eV/Å and two steps have gained under 0.03 eV.", "check_against_measurements": {"summary": "This method failed its comparison with measurements on such contacts. Against 47 published barriers of cleanly laid contacts on III–V crystals, nearly all pure metals and two on an antimony-covered face, it was 0.30 eV off (root mean square), and 0.19 eV too low on average. The difference between two contacts on one crystal was 0.22 eV off, which is worse than the 0.17 eV of predicting none, though the difference between two semiconductors under one metal did beat that. These compounds, the ordered alloys and interface energies are unchecked. So these values are this method's, and aren't known to be a real contact's.", "properties": {}}, "notes": ["arsenic's chemical potential is against its layers as r²SCAN relaxed them, which lie much further apart than in grey arsenic", "every interface is clean and at 0 K; the search lets the outer 3 to 4 Å of each crystal mix, which for a reactive metal can take up most or all of the contact, as that may be only 11 Å thick", "the search is short and can miss the lowest arrangement, and the barriers have no image lowering or band bending", "the k-mesh is shifted to leave out the zone's centre, so states at a band's very edge aren't sampled; a negative barrier means that the Fermi level lies in the band, and its size is rough", "VASP supplied the band edges' small steps from the k-mesh to the true extrema, and the spin–orbit shift", "InGaAs₂ is an ordered crystal, which stands for the alloy with equal parts"], "caution": "Some of these results are doubtful; see the notes after them.", "electron_barrier_eV": 0.49, "hole_barrier_eV": 0.02, "hse06_band_gap_eV": 0.52, "interface_energy_J_per_m2": -1.95, "values_are": "means over the cells", "cells_without_a_result": 0, "barrier_standard_error_eV": 0.1, "barrier_standard_error_is": "from the 0.14 eV by which such a contact's cells usually scatter", "chemical_potentials_against_the_elements_eV": {"In": -0.53, "Ga": -0.53, "As": -0.26, "Rh": -1.43, "O": -0.71}, "cells": [{"contact_face": "(100)", "contact_strains_percent": [3.5, 0.3], "area_angstrom2": 86.3, "formula": "As40Ga28In20O96Rh42", "electron_barrier_eV": 0.55, "hole_barrier_eV": -0.03, "interface_energy_J_per_m2": -1.92, "depth_of_the_deepest_atom_whose_bonding_differs_from_the_bulks_angstrom": 4.3, "k_mesh": [4, 4, 1], "largest_force_eV_per_angstrom": 0.101, "relaxation_settled": true, "thickest_mixed_layer_angstrom": 1.6, "contact_atoms": 138, "contact_atoms_over_3.6_angstrom_from_the_semiconductors": 74, "structure_from_the_learned_potential": {"lattice_angstrom": [[4.154, 8.308, 0.0], [-8.308, 4.154, 0.0], [3.303, 2.096, 42.348]], "species": ["O", "O", "O", "O", "O", "O", "O", "O", "O", "O", "O", "O", "Rh", "Rh", "Rh", "Rh", "Rh", "Rh", "Ga", "Ga", "Ga", "Ga", "O", "O", "O", "O", "O", "O", "O", "O", "O", "O", "O", "O", "Ga", "As", "Ga", "As", "As", "As", "As", "In", "In", "In", "In", "In", "As", "As", "As", "As", "As", "Ga", "Ga", "Ga", "Ga", "Ga", "As", "As", "As", "As", "As", "In", "In", "In", "In", "In", "As", "As", "As", "As", "As", "Ga", "Ga", "Ga", "Ga", "Ga", "As", "As", "As", "As", "As", "In", "In", "In", "In", "In", "As", "As", "As", "As", "As", "Ga", "Ga", "Ga", "Ga", "Ga", "As", "As", "As", "As", "As", "In", "In", "In", "In", "In", "As", "As", "As", "As", "As", "O", "Ga", "Ga", "O", "Ga", "O", "O", "O", "Ga", "O", "O", "O", "O", "O", "O", "O", "Ga", "Ga", "Ga", "Rh", "Rh", "Rh", "Rh", "Rh", "Rh", "O", "O", "O", "O", "O", "O", "O", "O", "O", "O", "O", "O", "Rh", "Rh", "Rh", "Rh", "Rh", "Rh", "O", "O", "O", "O", "O", "O", "O", "O", "O", "O", "O", "O", "Rh", "Rh", "Rh", "Rh", "Rh", "Rh", "O", "O", "O", "O", "O", "O", "O", "O", "O", "O", "O", "O", "Rh", "Rh", "Rh", "Rh", "Rh", "Rh", "O", "O", "O", "O", "O", "O", "O", "O", "O", "O", "O", "O", "Rh", "Rh", "Rh", "Rh", "Rh", "Rh", "O", "O", "O", "O", "O", "O", "O", "O", "O", "O", "O", "O", "Rh", "Rh", "Rh", "Rh", "Rh", "Rh"], "cartesian_positions_angstrom": [[0.048, 3.351, -15.8], [2.165, 7.53, -15.751], [-5.433, 6.13, -15.752], [-0.632, 8.937, -15.751], [-3.389, 10.268, -15.745], [-2.725, 4.731, -15.713], [-5.859, 8.879, -15.573], [-2.371, 1.922, -15.51], [-3.166, 7.293, -15.346], [-0.38, 5.904, -15.306], [-7.972, 4.55, -15.309], [-5.24, 3.139, -15.281], [1.502, 6.128, -14.598], [-0.656, 2.019, -14.582], [-4.171, 8.903, -14.599], [-3.355, 3.302, -14.536], [-1.296, 7.556, -14.541], [-6.132, 4.779, -14.505], [-1.567, 10.402, -13.731], [-3.663, 6.353, -13.764], [-0.842, 4.982, -13.655], [-4.364, 11.917, -13.682], [-7.17, 6.269, -13.573], [-1.64, 3.387, -13.562], [0.454, 7.548, -13.561], [-5.116, 10.31, -13.562], [-2.441, 8.871, -13.528], [-4.357, 4.714, -13.368], [0.92, 4.783, -13.103], [-6.786, 3.467, -13.097], [-4.884, 7.608, -13.104], [-1.264, 0.795, -13.049], [-1.965, 6.29, -13.06], [-4.064, 2.162, -12.812], [1.145, 8.85, -12.471], [-6.565, 7.475, -12.438], [-4.165, 3.877, -11.506], [-1.904, 4.058, -10.605], [-6.345, 4.29, -10.466], [-1.359, 8.324, -10.411], [1.075, 8.109, -10.159], [-2.023, 6.171, -8.974], [-2.176, 2.06, -8.902], [-2.03, 10.438, -8.887], [-6.177, 6.417, -8.836], [1.97, 5.5, -8.855], [-4.172, 2.098, -7.199], [-4.072, 6.268, -7.276], [-4.199, 10.373, -7.351], [-0.037, 2.074, -7.316], [-0.016, 6.191, -7.243], [-4.154, 4.154, -5.92], [-4.154, 8.308, -5.92], [0.0, 0.0, -5.92], [0.0, 4.154, -5.92], [0.0, 8.308, -5.92], [-6.231, 4.154, -4.557], [2.077, 4.154, -4.557], [2.077, 8.308, -4.557], [-2.077, 4.154, -4.557], [-2.077, 8.308, -4.557], [-2.077, 10.385, -2.96], [-6.231, 6.231, -2.96], [2.077, 6.231, -2.96], [-2.077, 2.077, -2.96], [-2.077, 6.231, -2.96], [-4.154, 2.077, -1.363], [-4.154, 6.231, -1.363], [-4.154, 10.385, -1.363], [0.0, 2.077, -1.363], [0.0, 6.231, -1.363], [-4.154, 4.154, 0.0], [-4.154, 8.308, 0.0], [0.0, 0.0, 0.0], [0.0, 4.154, 0.0], [0.0, 8.308, 0.0], [-6.231, 4.154, 1.363], [2.077, 4.154, 1.363], [2.077, 8.308, 1.363], [-2.077, 4.154, 1.363], [-2.077, 8.308, 1.363], [-2.077, 10.385, 2.96], [-6.231, 6.231, 2.96], [2.077, 6.231, 2.96], [-2.077, 2.077, 2.96], [-2.077, 6.231, 2.96], [-4.154, 2.077, 4.557], [-4.154, 6.231, 4.557], [-4.154, 10.385, 4.557], [0.0, 2.077, 4.557], [0.0, 6.231, 4.557], [-4.154, 4.154, 5.92], [-4.154, 8.308, 5.92], [0.0, 0.0, 5.92], [0.0, 4.154, 5.92], [0.0, 8.308, 5.92], [-6.21, 4.208, 7.174], [2.074, 4.161, 7.315], [2.05, 8.301, 7.224], [-2.059, 4.14, 7.371], [-2.088, 8.312, 7.31], [-1.944, 10.487, 8.791], [1.97, 6.291, 8.905], [-6.343, 6.199, 8.891], [-2.11, 1.96, 8.963], [-2.07, 6.281, 9.031], [-4.09, 11.352, 10.179], [-4.259, 5.87, 10.449], [-0.029, 1.319, 10.483], [-4.199, 2.352, 10.534], [0.064, 5.747, 10.628], [0.443, 7.169, 11.816], [-4.172, 7.637, 12.017], [-0.573, 8.806, 12.018], [-2.54, 8.628, 12.078], [-3.524, 10.291, 12.282], [-5.123, 9.365, 12.829], [-1.661, 2.47, 13.201], [-7.148, 5.207, 13.273], [1.621, 6.53, 13.269], [-4.382, 3.84, 13.289], [2.804, 7.89, 13.673], [-4.538, 6.815, 13.719], [-1.787, 5.506, 13.74], [0.964, 4.02, 13.757], [-0.028, 9.22, 13.745], [-2.732, 10.728, 13.829], [0.07, 2.442, 13.824], [-2.625, 3.888, 13.898], [-5.436, 5.198, 13.945], [1.83, 9.401, 14.623], [-0.91, 10.784, 14.675], [-3.708, 12.192, 14.71], [0.001, 5.521, 14.757], [-5.587, 8.242, 14.777], [-2.779, 6.86, 14.88], [-3.195, 2.749, 15.414], [-0.462, 1.412, 15.405], [-5.977, 4.145, 15.476], [-1.031, 6.92, 15.666], [-3.843, 8.281, 15.707], [1.696, 5.453, 15.744], [-3.609, 5.35, 15.791], [-6.342, 6.761, 15.834], [-0.882, 3.951, 15.858], [1.287, 8.19, 16.03], [-1.492, 9.581, 16.056], [-4.271, 10.973, 16.073], [-2.549, 4.01, 16.944], [-0.441, 8.195, 16.982], [-5.312, 5.425, 16.963], [-3.217, 9.58, 16.995], [0.206, 2.651, 16.929], [2.328, 6.805, 16.998], [-4.301, 3.996, 17.882], [-2.191, 8.169, 17.932], [-7.06, 5.386, 17.869], [-4.958, 9.561, 17.952], [-1.526, 2.61, 17.881], [0.575, 6.784, 17.931], [-1.85, 5.408, 18.1], [0.23, 9.565, 18.177], [-4.612, 6.804, 18.116], [-2.538, 10.95, 18.184], [0.914, 4.017, 18.116], [2.998, 8.187, 18.175], [-2.89, 6.78, 19.105], [-4.962, 2.647, 19.126], [-5.663, 8.166, 19.107], [-7.727, 4.034, 19.122], [-0.125, 5.393, 19.099], [-2.193, 1.26, 19.126], [-3.23, 2.648, 20.081], [-1.159, 6.783, 20.073], [-5.998, 4.035, 20.085], [-3.929, 8.169, 20.08], [-0.458, 1.266, 20.079], [1.608, 5.4, 20.077], [-3.585, 5.398, 20.282], [-1.499, 9.568, 20.303], [-6.354, 6.781, 20.283], [-4.268, 10.954, 20.299], [-0.815, 4.012, 20.283], [1.27, 8.181, 20.299], [-2.539, 4.025, 21.261], [-0.462, 8.175, 21.257], [-5.307, 5.414, 21.265], [-3.231, 9.564, 21.26], [0.233, 2.641, 21.263], [2.309, 6.793, 21.258], [-4.266, 4.035, 22.236], [-2.193, 8.182, 22.226], [-7.036, 5.421, 22.239], [-4.959, 9.567, 22.227], [-1.496, 2.647, 22.236], [0.579, 6.797, 22.226], [-1.848, 5.411, 22.43], [0.234, 9.562, 22.435], [-4.616, 6.801, 22.442], [-2.543, 10.955, 22.438], [0.93, 4.024, 22.436], [3.004, 8.182, 22.442], [-2.886, 6.798, 23.402], [-4.962, 2.64, 23.402], [-5.646, 8.183, 23.41], [-7.732, 4.033, 23.415], [-0.114, 5.405, 23.395], [-2.185, 1.256, 23.411], [-3.239, 2.62, 24.378], [-1.166, 6.766, 24.367], [-6.006, 4.014, 24.382], [-3.917, 8.177, 24.402], [-0.46, 1.258, 24.414], [1.606, 5.399, 24.368], [-3.565, 5.431, 24.6], [-1.493, 9.572, 24.594], [-6.33, 6.813, 24.61], [-4.272, 10.957, 24.594], [-0.796, 4.044, 24.603], [1.281, 8.196, 24.608], [-2.549, 4.004, 25.516], [-0.475, 8.141, 25.508], [-5.303, 5.394, 25.53], [-3.223, 9.579, 25.567], [0.244, 2.661, 25.577], [2.291, 6.772, 25.533]]}, "structure_relaxed_in_r2scan": {"lattice_angstrom": [[4.154, 8.308, 0.0], [-8.308, 4.154, 0.0], [3.2, 2.234, 42.355]], "species": ["O", "O", "O", "O", "O", "O", "O", "O", "O", "O", "O", "O", "Rh", "Rh", "Rh", "Rh", "Rh", "Rh", "Ga", "Ga", "Ga", "Ga", "O", "O", "O", "O", "O", "O", "O", "O", "O", "O", "O", "O", "Ga", "As", "Ga", "As", "As", "As", "As", "In", "In", "In", "In", "In", "As", "As", "As", "As", "As", "Ga", "Ga", "Ga", "Ga", "Ga", "As", "As", "As", "As", "As", "In", "In", "In", "In", "In", "As", "As", "As", "As", "As", "Ga", "Ga", "Ga", "Ga", "Ga", "As", "As", "As", "As", "As", "In", "In", "In", "In", "In", "As", "As", "As", "As", "As", "Ga", "Ga", "Ga", "Ga", "Ga", "As", "As", "As", "As", "As", "In", "In", "In", "In", "In", "As", "As", "As", "As", "As", "O", "Ga", "Ga", "O", "Ga", "O", "O", "O", "Ga", "O", "O", "O", "O", "O", "O", "O", "Ga", "Ga", "Ga", "Rh", "Rh", "Rh", "Rh", "Rh", "Rh", "O", "O", "O", "O", "O", "O", "O", "O", "O", "O", "O", "O", "Rh", "Rh", "Rh", "Rh", "Rh", "Rh", "O", "O", "O", "O", "O", "O", "O", "O", "O", "O", "O", "O", "Rh", "Rh", "Rh", "Rh", "Rh", "Rh", "O", "O", "O", "O", "O", "O", "O", "O", "O", "O", "O", "O", "Rh", "Rh", "Rh", "Rh", "Rh", "Rh", "O", "O", "O", "O", "O", "O", "O", "O", "O", "O", "O", "O", "Rh", "Rh", "Rh", "Rh", "Rh", "Rh", "O", "O", "O", "O", "O", "O", "O", "O", "O", "O", "O", "O", "Rh", "Rh", "Rh", "Rh", "Rh", "Rh"], "cartesian_positions_angstrom": [[0.012, 3.188, -15.954], [2.104, 7.374, -15.902], [-5.501, 5.967, -15.908], [-0.671, 8.738, -15.93], [-3.426, 10.118, -15.88], [-2.761, 4.561, -15.877], [-5.894, 8.745, -15.473], [-2.416, 1.771, -15.395], [-3.193, 7.171, -15.254], [-0.399, 5.788, -15.208], [-7.971, 4.462, -15.259], [-5.255, 3.028, -15.197], [1.509, 6.086, -14.595], [-0.635, 1.982, -14.595], [-4.156, 8.859, -14.602], [-3.34, 3.273, -14.539], [-1.277, 7.508, -14.553], [-6.11, 4.746, -14.506], [-1.547, 10.418, -13.56], [-3.619, 6.38, -13.575], [-0.794, 4.968, -13.438], [-4.325, 11.924, -13.574], [-7.105, 6.326, -13.684], [-1.599, 3.389, -13.628], [0.509, 7.595, -13.638], [-5.072, 10.318, -13.625], [-2.399, 8.876, -13.579], [-4.317, 4.719, -13.375], [0.992, 4.8, -13.014], [-6.744, 3.516, -12.991], [-4.852, 7.638, -13.012], [-1.218, 0.815, -12.998], [-1.896, 6.338, -12.981], [-4.0, 2.174, -12.763], [1.183, 8.825, -12.45], [-6.55, 7.428, -12.421], [-4.039, 3.858, -11.501], [-1.808, 4.085, -10.592], [-6.093, 4.326, -10.276], [-1.334, 8.32, -10.379], [1.137, 8.099, -10.15], [-2.002, 6.171, -8.944], [-2.112, 2.047, -8.925], [-2.002, 10.37, -8.82], [-6.188, 6.673, -8.864], [1.99, 5.58, -8.881], [-4.096, 2.111, -7.198], [-4.075, 6.244, -7.296], [-4.187, 10.378, -7.347], [-0.002, 2.066, -7.319], [0.002, 6.193, -7.229], [-4.154, 4.154, -5.92], [-4.154, 8.308, -5.92], [0.0, 0.0, -5.92], [0.0, 4.154, -5.92], [0.0, 8.308, -5.92], [-6.231, 4.154, -4.557], [2.077, 4.154, -4.557], [2.077, 8.308, -4.557], [-2.077, 4.154, -4.557], [-2.077, 8.308, -4.557], [-2.077, 10.385, -2.96], [-6.231, 6.231, -2.96], [2.077, 6.231, -2.96], [-2.077, 2.077, -2.96], [-2.077, 6.231, -2.96], [-4.154, 2.077, -1.363], [-4.154, 6.231, -1.363], [-4.154, 10.385, -1.363], [0.0, 2.077, -1.363], [0.0, 6.231, -1.363], [-4.154, 4.154, 0.0], [-4.154, 8.308, 0.0], [0.0, 0.0, 0.0], [0.0, 4.154, 0.0], [0.0, 8.308, 0.0], [-6.231, 4.154, 1.363], [2.077, 4.154, 1.363], [2.077, 8.308, 1.363], [-2.077, 4.154, 1.363], [-2.077, 8.308, 1.363], [-2.077, 10.385, 2.96], [-6.231, 6.231, 2.96], [2.077, 6.231, 2.96], [-2.077, 2.077, 2.96], [-2.077, 6.231, 2.96], [-4.154, 2.077, 4.557], [-4.154, 6.231, 4.557], [-4.154, 10.385, 4.557], [0.0, 2.077, 4.557], [0.0, 6.231, 4.557], [-4.154, 4.154, 5.92], [-4.154, 8.308, 5.92], [0.0, 0.0, 5.92], [0.0, 4.154, 5.92], [0.0, 8.308, 5.92], [-6.202, 4.189, 7.172], [2.077, 4.182, 7.327], [2.046, 8.241, 7.225], [-2.044, 4.139, 7.364], [-2.081, 8.27, 7.303], [-1.974, 10.45, 8.757], [1.937, 6.272, 8.976], [-6.309, 6.196, 8.855], [-2.061, 1.949, 8.893], [-1.999, 6.256, 9.037], [-4.087, 11.318, 10.17], [-4.213, 5.806, 10.39], [-0.01, 1.322, 10.419], [-4.174, 2.093, 10.452], [0.063, 5.612, 10.72], [0.382, 6.899, 12.179], [-4.093, 7.564, 11.92], [-0.524, 8.677, 12.069], [-2.499, 8.563, 12.147], [-3.429, 10.254, 12.232], [-5.091, 9.345, 12.777], [-1.749, 2.487, 13.05], [-7.237, 5.252, 13.131], [1.918, 6.478, 13.268], [-4.523, 3.784, 13.102], [2.785, 8.022, 13.614], [-4.678, 6.826, 13.605], [-2.006, 5.511, 13.649], [0.825, 4.138, 13.58], [-0.087, 9.248, 13.768], [-2.823, 10.733, 13.844], [0.002, 2.52, 13.604], [-2.774, 3.874, 13.657], [-5.514, 5.189, 13.702], [1.773, 9.498, 14.559], [-0.99, 10.848, 14.622], [-3.756, 12.3, 14.624], [-0.256, 5.557, 14.645], [-5.69, 8.302, 14.603], [-2.937, 6.939, 14.747], [-3.248, 2.872, 15.279], [-0.489, 1.556, 15.25], [-6.018, 4.276, 15.325], [-1.176, 7.049, 15.497], [-3.937, 8.416, 15.509], [1.671, 5.814, 15.218], [-3.702, 5.465, 15.745], [-6.429, 6.937, 15.823], [-0.9, 4.094, 15.775], [1.212, 8.352, 15.998], [-1.564, 9.719, 16.047], [-4.33, 11.13, 16.024], [-2.634, 4.112, 16.824], [-0.552, 8.27, 16.885], [-5.405, 5.518, 16.843], [-3.336, 9.656, 16.879], [0.138, 2.75, 16.823], [2.224, 6.915, 16.863], [-4.414, 4.022, 17.693], [-2.332, 8.185, 17.741], [-7.187, 5.412, 17.699], [-5.115, 9.572, 17.711], [-1.642, 2.639, 17.698], [0.445, 6.79, 17.708], [-1.971, 5.443, 18.088], [0.107, 9.59, 18.158], [-4.737, 6.827, 18.108], [-2.666, 10.968, 18.161], [0.801, 4.055, 18.104], [2.867, 8.192, 18.179], [-2.982, 6.875, 19.02], [-5.049, 2.74, 19.025], [-5.749, 8.27, 19.014], [-7.817, 4.125, 19.027], [-0.21, 5.496, 19.01], [-2.281, 1.359, 19.028], [-3.282, 2.812, 19.906], [-1.212, 6.95, 19.902], [-6.05, 4.2, 19.906], [-3.981, 8.34, 19.905], [-0.511, 1.428, 19.908], [1.556, 5.569, 19.907], [-3.634, 5.566, 20.31], [-1.549, 9.739, 20.319], [-6.4, 6.956, 20.308], [-4.317, 11.123, 20.317], [-0.865, 4.185, 20.306], [1.218, 8.354, 20.317], [-2.629, 4.114, 21.2], [-0.552, 8.27, 21.192], [-5.397, 5.504, 21.202], [-3.321, 9.657, 21.193], [0.143, 2.734, 21.198], [2.22, 6.889, 21.194], [-4.397, 4.043, 22.084], [-2.322, 8.196, 22.072], [-7.164, 5.433, 22.085], [-5.086, 9.582, 22.073], [-1.622, 2.66, 22.091], [0.449, 6.809, 22.068], [-1.976, 5.424, 22.489], [0.104, 9.573, 22.5], [-4.742, 6.813, 22.5], [-2.67, 10.963, 22.499], [0.802, 4.041, 22.493], [2.873, 8.196, 22.501], [-2.974, 6.89, 23.372], [-5.051, 2.732, 23.371], [-5.736, 8.277, 23.376], [-7.821, 4.125, 23.377], [-0.204, 5.5, 23.364], [-2.278, 1.344, 23.382], [-3.279, 2.811, 24.24], [-1.205, 6.961, 24.226], [-6.052, 4.197, 24.246], [-3.962, 8.358, 24.26], [-0.507, 1.433, 24.269], [1.57, 5.595, 24.224], [-3.61, 5.602, 24.707], [-1.53, 9.756, 24.699], [-6.372, 6.994, 24.705], [-4.316, 11.152, 24.697], [-0.844, 4.229, 24.698], [1.23, 8.369, 24.72], [-2.634, 4.097, 25.533], [-0.566, 8.235, 25.526], [-5.391, 5.49, 25.538], [-3.313, 9.674, 25.555], [0.152, 2.754, 25.561], [2.206, 6.87, 25.547]]}}, {"contact_face": "(100)", "contact_strains_percent": [-1.8, -4.8], "area_angstrom2": 51.8, "formula": "As24Ga16In12O50Rh20", "electron_barrier_eV": 0.44, "hole_barrier_eV": 0.08, "interface_energy_J_per_m2": -1.98, "depth_of_the_deepest_atom_whose_bonding_differs_from_the_bulks_angstrom": 4.6, "k_mesh": [6, 4, 1], "largest_force_eV_per_angstrom": 0.058, "relaxation_settled": true, "thickest_mixed_layer_angstrom": 3.4, "contact_atoms": 70, "contact_atoms_over_3.6_angstrom_from_the_semiconductors": 30, "structure_from_the_learned_potential": {"lattice_angstrom": [[4.154, 4.154, 0.0], [-8.308, 4.154, 0.0], [-1.95, -0.312, 38.95]], "species": ["O", "O", "O", "O", "O", "O", "O", "O", "Rh", "Rh", "Rh", "Rh", "O", "O", "O", "Ga", "O", "As", "O", "O", "O", "Ga", "Ga", "O", "Ga", "As", "O", "As", "In", "In", "In", "As", "As", "As", "Ga", "Ga", "Ga", "As", "As", "As", "In", "In", "In", "As", "As", "As", "Ga", "Ga", "Ga", "As", "As", "As", "In", "In", "In", "As", "As", "As", "Ga", "Ga", "Ga", "As", "As", "As", "In", "In", "In", "As", "O", "As", "O", "Ga", "As", "Ga", "O", "O", "O", "O", "Ga", "O", "O", "O", "Rh", "Rh", "Rh", "Rh", "O", "O", "O", "O", "O", "O", "O", "O", "Rh", "Rh", "Rh", "Rh", "O", "O", "O", "O", "O", "O", "O", "O", "Rh", "Rh", "Rh", "Rh", "O", "O", "O", "O", "O", "O", "O", "O", "Rh", "Rh", "Rh", "Rh"], "cartesian_positions_angstrom": [[-1.952, 4.371, -16.489], [-4.037, 2.306, -16.484], [-5.087, 7.482, -16.384], [-7.17, 5.46, -16.379], [-2.512, 6.9, -15.654], [-4.558, 4.846, -15.606], [0.642, 3.928, -15.505], [-1.42, 1.829, -15.456], [-6.338, 4.516, -14.875], [-4.277, 6.613, -14.86], [-1.189, 3.727, -14.84], [-3.32, 1.609, -14.833], [-8.079, 4.166, -13.87], [-5.939, 6.193, -13.874], [-2.955, 3.414, -13.948], [-0.945, 1.3, -13.652], [-0.877, 5.492, -13.846], [-5.845, 2.794, -13.304], [1.506, 4.956, -12.995], [-3.191, 6.052, -12.934], [-0.346, 2.87, -12.985], [1.486, 3.005, -12.666], [-3.124, 4.215, -12.33], [-4.612, 2.956, -11.848], [0.217, 5.325, -11.476], [2.684, 3.48, -10.619], [1.62, 5.036, -10.252], [-1.838, 4.56, -10.324], [-6.216, 5.659, -8.922], [-2.066, 2.355, -8.722], [-2.178, 6.883, -8.854], [-0.077, 6.272, -7.302], [-4.187, 6.213, -7.275], [0.074, 2.06, -7.303], [-4.154, 4.154, -5.92], [0.0, 0.0, -5.92], [0.0, 4.154, -5.92], [-6.231, 4.154, -4.557], [2.077, 4.154, -4.557], [-2.077, 4.154, -4.557], [-2.077, 6.231, -2.96], [2.077, 2.077, -2.96], [-2.077, 2.077, -2.96], [0.0, 6.231, -1.363], [-4.154, 6.231, -1.363], [0.0, 2.077, -1.363], [-4.154, 4.154, 0.0], [0.0, 0.0, 0.0], [0.0, 4.154, 0.0], [-6.231, 4.154, 1.363], [2.077, 4.154, 1.363], [-2.077, 4.154, 1.363], [-2.077, 6.231, 2.96], [2.077, 2.077, 2.96], [-2.077, 2.077, 2.96], [0.0, 6.231, 4.557], [-4.154, 6.231, 4.557], [0.0, 2.077, 4.557], [-4.154, 4.154, 5.92], [0.0, 0.0, 5.92], [0.0, 4.154, 5.92], [-6.242, 4.357, 7.309], [2.12, 4.248, 7.317], [-2.108, 4.095, 7.321], [1.053, 2.291, 8.733], [-1.67, 6.328, 8.556], [-1.893, 2.145, 9.177], [-0.024, 5.359, 10.221], [-1.596, 2.647, 11.352], [2.672, 3.642, 11.781], [-4.473, 6.53, 11.895], [-3.299, 2.374, 12.08], [-5.89, 3.804, 12.525], [-0.417, 2.522, 12.806], [1.409, 2.909, 12.892], [-0.687, 0.648, 12.969], [-4.065, 4.015, 12.977], [-1.979, 6.265, 13.094], [-3.811, 5.966, 13.635], [0.782, 5.693, 13.758], [-1.402, 3.644, 13.833], [-6.453, 4.525, 14.004], [-1.003, 5.379, 14.7], [-6.101, 6.4, 14.766], [-3.113, 3.248, 14.769], [-8.334, 4.126, 14.789], [0.261, 1.938, 15.289], [-2.896, 5.151, 15.366], [2.344, 4.024, 15.422], [-4.878, 2.967, 15.511], [-0.21, 4.526, 16.256], [-2.291, 2.468, 16.307], [-5.412, 5.6, 16.377], [-3.358, 7.639, 16.393], [-3.633, 5.873, 17.128], [1.569, 4.82, 17.043], [-5.697, 3.78, 17.095], [-0.486, 2.726, 16.988], [1.28, 3.032, 17.799], [-1.824, 6.14, 17.836], [-0.797, 0.959, 17.802], [-3.904, 4.065, 17.833], [-4.437, 6.671, 18.71], [0.772, 5.622, 18.642], [-6.523, 4.606, 18.672], [-1.292, 3.537, 18.631], [2.067, 2.237, 19.417], [-0.998, 5.318, 19.404], [-0.003, 0.167, 19.419], [-3.077, 3.24, 19.401], [2.368, 4.021, 20.175], [-4.868, 2.954, 20.152], [0.29, 1.944, 20.191], [-2.777, 5.018, 20.145], [-5.413, 5.557, 20.972], [-0.196, 4.532, 21.013], [-3.34, 7.641, 20.982], [-2.288, 2.446, 21.014], [-3.617, 5.835, 21.699], [1.594, 4.811, 21.774], [-5.706, 3.774, 21.732], [-0.517, 2.767, 21.801]]}, "structure_relaxed_in_r2scan": {"lattice_angstrom": [[4.154, 4.154, 0.0], [-8.308, 4.154, 0.0], [-1.95, -0.314, 38.947]], "species": ["O", "O", "O", "O", "O", "O", "O", "O", "Rh", "Rh", "Rh", "Rh", "O", "O", "O", "Ga", "O", "As", "O", "O", "O", "Ga", "Ga", "O", "Ga", "As", "O", "As", "In", "In", "In", "As", "As", "As", "Ga", "Ga", "Ga", "As", "As", "As", "In", "In", "In", "As", "As", "As", "Ga", "Ga", "Ga", "As", "As", "As", "In", "In", "In", "As", "As", "As", "Ga", "Ga", "Ga", "As", "As", "As", "In", "In", "In", "As", "O", "As", "O", "Ga", "As", "Ga", "O", "O", "O", "O", "Ga", "O", "O", "O", "Rh", "Rh", "Rh", "Rh", "O", "O", "O", "O", "O", "O", "O", "O", "Rh", "Rh", "Rh", "Rh", "O", "O", "O", "O", "O", "O", "O", "O", "Rh", "Rh", "Rh", "Rh", "O", "O", "O", "O", "O", "O", "O", "O", "Rh", "Rh", "Rh", "Rh"], "cartesian_positions_angstrom": [[-1.976, 4.39, -16.476], [-4.053, 2.324, -16.47], [-5.128, 7.526, -16.331], [-7.188, 5.485, -16.344], [-2.533, 6.935, -15.722], [-4.572, 4.866, -15.668], [0.632, 3.922, -15.534], [-1.41, 1.81, -15.462], [-6.328, 4.512, -14.877], [-4.268, 6.608, -14.876], [-1.194, 3.706, -14.857], [-3.313, 1.596, -14.843], [-8.056, 4.15, -13.849], [-5.903, 6.163, -13.832], [-2.974, 3.412, -13.961], [-0.941, 1.269, -13.649], [-0.875, 5.475, -13.872], [-5.832, 2.763, -13.308], [1.501, 4.951, -13.01], [-3.164, 6.03, -12.927], [-0.36, 2.868, -13.031], [1.467, 2.996, -12.68], [-3.112, 4.19, -12.336], [-4.641, 2.926, -11.873], [0.198, 5.286, -11.489], [2.652, 3.484, -10.632], [1.587, 5.023, -10.237], [-1.838, 4.522, -10.332], [-6.226, 5.636, -8.936], [-2.061, 2.35, -8.72], [-2.18, 6.884, -8.858], [-0.075, 6.266, -7.301], [-4.199, 6.214, -7.274], [0.074, 2.06, -7.299], [-4.154, 4.154, -5.92], [0.0, 0.0, -5.92], [0.0, 4.154, -5.92], [-6.231, 4.154, -4.557], [2.077, 4.154, -4.557], [-2.077, 4.154, -4.557], [-2.077, 6.231, -2.96], [2.077, 2.077, -2.96], [-2.077, 2.077, -2.96], [0.0, 6.231, -1.363], [-4.154, 6.231, -1.363], [0.0, 2.077, -1.363], [-4.154, 4.154, 0.0], [0.0, 0.0, 0.0], [0.0, 4.154, 0.0], [-6.231, 4.154, 1.363], [2.077, 4.154, 1.363], [-2.077, 4.154, 1.363], [-2.077, 6.231, 2.96], [2.077, 2.077, 2.96], [-2.077, 2.077, 2.96], [0.0, 6.231, 4.557], [-4.154, 6.231, 4.557], [0.0, 2.077, 4.557], [-4.154, 4.154, 5.92], [0.0, 0.0, 5.92], [0.0, 4.154, 5.92], [-6.243, 4.388, 7.298], [2.115, 4.213, 7.327], [-2.108, 4.123, 7.307], [1.003, 2.273, 8.798], [-1.741, 6.364, 8.586], [-1.977, 2.124, 9.131], [-0.102, 5.374, 10.243], [-1.607, 2.614, 11.342], [2.644, 3.659, 11.775], [-4.49, 6.56, 11.836], [-3.313, 2.391, 12.06], [-5.887, 3.803, 12.517], [-0.431, 2.527, 12.799], [1.401, 2.919, 12.902], [-0.71, 0.649, 12.968], [-4.081, 4.04, 12.989], [-1.993, 6.276, 13.096], [-3.85, 6.007, 13.595], [0.768, 5.706, 13.748], [-1.421, 3.664, 13.818], [-6.472, 4.526, 13.994], [-1.022, 5.388, 14.694], [-6.108, 6.384, 14.748], [-3.125, 3.264, 14.758], [-8.334, 4.133, 14.777], [0.245, 1.949, 15.263], [-2.911, 5.166, 15.361], [2.37, 3.99, 15.446], [-4.854, 2.939, 15.549], [-0.187, 4.499, 16.209], [-2.259, 2.445, 16.253], [-5.401, 5.582, 16.347], [-3.337, 7.626, 16.357], [-3.628, 5.87, 17.112], [1.567, 4.821, 17.03], [-5.7, 3.785, 17.087], [-0.481, 2.724, 16.979], [1.259, 3.049, 17.808], [-1.846, 6.158, 17.848], [-0.818, 0.982, 17.815], [-3.92, 4.087, 17.842], [-4.453, 6.688, 18.672], [0.752, 5.641, 18.591], [-6.545, 4.627, 18.622], [-1.308, 3.553, 18.592], [2.07, 2.239, 19.407], [-0.994, 5.312, 19.393], [-0.003, 0.166, 19.405], [-3.07, 3.236, 19.388], [2.385, 4.004, 20.189], [-4.834, 2.921, 20.176], [0.319, 1.916, 20.22], [-2.748, 4.99, 20.171], [-5.384, 5.53, 20.924], [-0.171, 4.508, 20.98], [-3.308, 7.609, 20.929], [-2.26, 2.423, 20.981], [-3.615, 5.832, 21.681], [1.595, 4.811, 21.767], [-5.702, 3.767, 21.705], [-0.513, 2.763, 21.798]]}}], "notes_on_the_results": {"notes": ["the chemical potentials given are in the middle of the range that the two crystals allow; the search could add or remove atoms at those, as if from a reservoir, and the interface energy includes what that gained; had the two crystals been their only source, with pure elements left over, the same cells would give about −0.3 J/m², or less if those elements reacted in turn", "at hole barriers under 0.05 eV the Fermi level is inside r²SCAN's own valence band, whose holes may hold the barrier up", "in all of its cells the two crystals have mixed, so the interface isn't abrupt: the barrier there is that of the mixed layer found, and not of the contact's own crystal and face, and the interface energy includes the heat of that reaction, as far as this thin cell and short search let it go", "the calculated gap is 0.2 to 0.4 eV narrower than the measured one"]}, "run_times": ["structure search with the learned potential PET-MAD, 4 runs (122 to 226 atoms): 1,012 to 1,331 s each on 16 vCPUs (AMD EPYC).", "r²SCAN relaxation in our DFT code, 2 runs (122 to 226 atoms): 129 to 844 s each on 16 vCPUs (AMD EPYC, Intel Xeon).", "r²SCAN single point in our DFT code (226 atoms): 866 s on 60 vCPUs (AMD EPYC).", "r²SCAN single point in our DFT code (122 atoms): 167 s on 16 vCPUs (AMD EPYC)."]}